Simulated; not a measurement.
{"formula": "AgIn2PSe2", "space_group": "I-4m2", "property": "point defect", "of": {"defect": "Sn on In's site"}, "method": {"name": "HSE06 supercell at one k-point, with the atoms held where r²SCAN+rVV10 left them after a search in PBEsol, and corrected for its size", "program": "VASP 6.6.1, with our DFT code for the band gap and the permittivities, and pydefect 0.10.1 for the correction", "known_error": "Twenty donors' levels were 0.13 eV from measured ones on average, but the eight deeper than 0.1 eV were 0.3 off and the worst 1.2."}, "notes": ["Charges from +1 to −1 were calculated, in a supercell of 54 atoms whose images lie 12.5 Å apart. There, at one mean-value k-point, away from Γ, VASP relaxed eleven defect structures with PBEsol, and then, with r²SCAN+rVV10, the best at each charge that the defect held. A relaxation stops, often at its first step in the second functional, once it is predicted to gain under 4 meV more in the first or 8 meV in the second, and that gain is counted. One that runs out of steps may have up to 50 meV left. The size correction (after Kumagai and Oba) uses a static permittivity of 10.1 to 11.3 by axis, from our DFT code's perturbation theory with r²SCAN. That functional gives this crystal a direct gap of only 0.37 eV, so the permittivity is a rough one, from a coarse k-mesh that avoids the points of high symmetry.", "Only the nearest neighbours are listed, so longer bonds may be left out.", "A shallow level's depth isn't the hybrid's own, since the model takes its mass and permittivity from the study in r²SCAN.", "The remaining notes are on the crystal's structure and ground state.", "r²SCAN+rVV10 puts Cu's and Ag's filled d levels too high, so such a compound's gap is typically 0.6 to 1.1 eV too narrow, and can close."], "structure": {"cell": {"a": 4.18, "c": 18.456}, "sites": [["Ag", "2a", 0, 0, 0], ["In", "4e", 0, 0, 0.3289], ["P", "2c", 0, 0.5, 0.25], ["Se", "4f", 0, 0.5, 0.5865]], "relaxed_in": "r²SCAN+rVV10", "starting_structure": "a calculated one, made by putting other elements into a structure from the Materials Project or the Crystallography Open Database and relaxing it with the learned potential PET-OMat"}, "values": {"host_band_gap_eV": 0.86, "stable_charges": [1, 0], "transition_levels": [{"charges": "+1/0", "above_valence_band_eV": 0.85, "below_conduction_band_eV": 0.01, "kind": "shallow donor"}]}, "ground_state": {"method": "r²SCAN+rVV10", "program": "our DFT code", "energy_above_hull_meV_per_atom": 16, "magnetic_order": "none"}, "notes_on_the_results": {"notes": ["VASP then ran HSE06 on two of the defect's structures and on the perfect cell, with the atoms held. Those are the states that were stable in r²SCAN or might become so, and the hybrid hasn't tested any other charge. The valence-band top is the perfect cell's highest level, moved by r²SCAN's step from its k-point to the true top, and the gap of 0.9 eV is HSE06's by our DFT code.", "As the Fermi level rises through the gap, the defect's charge goes from +1 to 0. (+1/0) is shallow: no deeper state of its electron was found, and a hydrogen-like model with a calculated band mass of 0.088 free-electron masses binds it by roughly 0.01 eV. No negative state was found to be stable in the gap.", "Counting from the valence-band top, the study from r²SCAN+rVV10's energies, in the same gap, has (+1/0) shallow, about 0.01 eV from the conduction-band bottom by a hydrogen-like model.", "At a charge of +1, it has 2 P at 2.53 Å and 2 Se at 2.58 Å, where In had 2 P at 2.55 Å and 2 Se at 2.61 Å."]}, "run_times": {"this_property": ["Our DFT code, r²SCAN single point, 2 runs (6 atoms): 8 s (64 k-points) and 12 s (243 k-points) on 4 vCPUs (AMD EPYC).", "Our DFT code, r²SCAN single point with band energies, 4 runs (6 atoms): from 8 s (147 k-points, bands at 4 k-points) to 20 s (144 k-points, bands at 92 k-points) on 4 vCPUs (AMD EPYC), summing to 49 s.", "Our DFT code, HSE06 single point, 2 runs (6 atoms, 147 k-points): 35 to 42 s each on 16 vCPUs (AMD EPYC).", "Our DFT code, r²SCAN DFPT permittivity and Born charges with their ground state (6 atoms, 64 k-points): 3.1 min on 4 vCPUs (AMD EPYC).", "Our DFT code, r²SCAN DFPT Γ-point phonons with their ground state (6 atoms, 64 k-points): 12 min on 4 vCPUs (AMD EPYC).", "pydefect, finite-size charge corrections, 16 runs: 2 s each on 4 vCPUs (AMD EPYC), summing to 32 s.", "Its runs, timed or not, include those on the perfect crystal, and the semilocal search for the defect's structures."]}}